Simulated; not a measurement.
{"formula": "CsBiCo2Br8", "space_group": "R-3", "property": "refractive index and optical absorption", "method": {"name": "r²SCAN+U+rVV10 by independent particles, moved to HSE06's gap, without excitons, local fields, phonons or spin–orbit coupling", "program": "dft", "known_error": "We have no test on magnets, and in our tests on 54 other crystals with direct gaps over 1.2 eV, it missed the refractive index measured below the gap by 3% on average."}, "notes": ["In a magnet one shift for all transitions is crude, and those within an ion's own shell, which colour many such crystals, are missing. If p, d or f levels of Bi form a band edge, spin–orbit coupling mixes them, which can brighten a weak or forbidden transition, though not one that parity forbids.", "Spin–orbit coupling, which is left out, narrows the band gap by an estimated 0.58 eV, and may move the onsets by as much. A solar cell's efficiency could be far from this one.", "The onsets share the error of HSE06's gap. In our tests on 44 magnetic insulators of 3d metals, HSE06 missed the measured gap, mostly an edge of absorption, by 0.7 eV on average, and was usually too wide.", "Coordinates of k are in the reciprocal axes of the conventional cell.", "The remaining notes are on the crystal's structure and ground state.", "In our tests on five chlorides and bromides, the gap in r²SCAN with a U was up to 1.5 eV too narrow.", "With spin–orbit coupling a gap in r²SCAN+U+rVV10 is usually too narrow, so it needn't be nearer the real one than the gap without.", "r²SCAN+U+rVV10 can choose the wrong magnetic order, or give one to a crystal that really has none."], "structure": {"cell": {"a": 6.786, "c": 29.138}, "sites": [["Cs", "3a", 0, 0, 0], ["Bi", "3b", 0, 0, 0.5], ["Co", "6c", 0, 0, 0.2504], ["Br", "6c", 0, 0, 0.3307], ["Br", "18f", 0.0167, 0.3539, 0.5567]], "relaxed_in": "r²SCAN+U+rVV10 (U = 2.3 eV on Co)", "starting_structure": "a calculated one from the Alexandria database"}, "values": {"refractive_index_at_long_wavelengths": 2.01, "electronic_permittivity": 4.04, "refractive_index_at_589_nm": 2.09, "refractive_index_at_589_nm_by_polarisation": {"across c": 2.08, "along c": 2.11}, "birefringence_at_long_wavelengths": 0.021, "birefringence_at_589_nm": 0.03, "abbe_number": 16, "onset_of_direct_absorption_at_1_per_μm_eV": 3.48, "onset_above_band_gap_eV": 0.07, "onset_of_direct_absorption_at_10_per_μm_eV": 3.74, "direct_absorption_at_589_nm_per_μm": 0, "efficiency_of_an_ideal_solar_cell_0.5_μm_thick_by_direct_absorption_percent": 1.3}, "ground_state": {"method": "r²SCAN+U+rVV10", "program": "dft", "energy_above_hull_meV_per_atom": 52, "magnetic_order": "antiferromagnetic"}, "notes_on_the_results": {"notes": ["Every transition is moved up by 0.87 eV, which makes the least direct gap 3.42 eV, as in HSE06. That is also its band gap, to within 0.02 eV.", "The transition across r²SCAN+U+rVV10's least direct gap, at a point near k = (0.66, −0.33, 0.46), is forbidden or nearly so: its Kane energy 2|p|²/m is under 0.01 eV. The first transition at that point whose mean Kane energy is 1 eV or more lies 1.87 eV higher.", "The polarisations' onsets lie close together: their spread, from where one reaches 1 per μm to where all do, is 0.01 eV.", "Up to 10 eV, the mean ε₂, smoothed by 0.1 eV, has peaks of 5.2 at 5.2 eV and 4.4 at 5.9 eV."]}, "run_times": {"this_property": ["HSE06 single point with band energies (12 atoms, 25 k-points, bands at 5 k-points, spin-polarised): 58 s on 16 vCPUs (Intel Xeon).", "r²SCAN+U+rVV10 single point with independent-particle optics (12 atoms, 108 k-points, 135 bands, k·p interpolation between the k-points, spin-polarised): 2.1 min on 16 vCPUs (Intel Xeon).", "r²SCAN+U+rVV10 single point with independent-particle optics (12 atoms, 108 k-points, 1 k-point for the optics, 38 empty bands, spin-polarised): 74 s on 16 vCPUs (Intel Xeon).", "Together these used 69 vCPU-minutes."]}}